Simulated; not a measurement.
{"formula": "Gd3BiO4I4", "space_group": "Amm2", "property": "Mössbauer parameters", "of": {"nucleus": "155Gd"}, "method": {"name": "r²SCAN+rVV10", "program": "dft", "known_error": "In our tests its isomer shifts missed 17 measured ones by 0.02 mm/s on average, of a range of 0.7."}, "notes": ["The parameters are for atoms at rest. Velocities are for the γ ray of 86.5 keV. The coupling is eQVzz, for the ground level's tabulated quadrupole moment Q of +1270 mb (Stone, IAEA, INDC(NDS)-0833, 2021). A site's number counts its element's sites in the structure's order.", "The isomer shift is against a source in SmPd₃, from the density at the nucleus by a straight line that is fitted to the measured shifts of 17 sites. Thirteen of those sites are in closely related silicides, and none is in an oxide. In our tests on three metals, Vzz was 0.4 to 1.6 times the measured one.", "Spin–orbit coupling is left out, which can move the gradients at and beside Gd, Bi and I. In our tests it moved some heavy elements' by next to nothing, and Bi's in Bi₂Se₃ by over half.", "The gradients are those of the magnetic state, whose order, uneven filling of the orbitals or slight distortion can give a site a gradient or an asymmetry that the structure's symmetry forbids.", "The remaining notes are on the crystal's structure and ground state.", "Without spin–orbit coupling, a wide gap in r²SCAN+rVV10 of an oxide of Bi is typically within about 10% of the measured edge of absorption.", "With spin–orbit coupling a gap in r²SCAN+rVV10 is usually too narrow, so it needn't be nearer the real one than the gap without.", "r²SCAN+rVV10 can choose the wrong magnetic order, or give one to a crystal that really has none."], "caution": "The crystal's structure or ground state is in some doubt; see the notes after the results.", "structure": {"cell": {"a": 3.966, "b": 7.95, "c": 18.392}, "sites": [["Gd", "2a", 0, 0, 0], ["Gd", "4e", 0.5, 0.2484, 0.1241], ["Bi", "2a", 0, 0, 0.4988], ["O", "2b", 0.5, 0, 0.063], ["O", "2b", 0.5, 0, 0.5629], ["O", "4d", 0, 0.2482, 0.5627], ["I", "2a", 0, 0, 0.2254], ["I", "2a", 0, 0, 0.7244], ["I", "4e", 0.5, 0.2404, 0.8978]], "relaxed_in": "r²SCAN+rVV10", "starting_structure": "a calculated one, made by putting other elements into a structure from the Materials Project or the Crystallography Open Database and relaxing it with the learned potential PET-OMat"}, "values": {"sites": {"Gd1": {"isomer_shift_mm_per_s": 0.55, "quadrupole_coupling_mm_per_s": 5.97, "Vzz_1e21_V_per_m2": 13.6, "asymmetry": 0.13, "Vzz_axis": "along c"}, "Gd2": {"isomer_shift_mm_per_s": 0.52, "quadrupole_coupling_mm_per_s": 6.59, "Vzz_1e21_V_per_m2": 15.0, "asymmetry": 0.0, "Vzz_axis": "along c"}}, "mean_isomer_shift_mm_per_s": 0.53}, "ground_state": {"method": "r²SCAN+rVV10", "program": "dft", "energy_above_hull_meV_per_atom": 5, "magnetic_order": "antiferromagnetic", "kind_of_order_is_decided_in_this_method": false}, "notes_on_the_results": {"notes": ["No hyperfine field is given, since in our tests at Eu and Gd its contact part was 3 to 8 times the whole measured field.", "The remaining notes are on the crystal's structure and ground state.", "The magnetic order is undecided, since the lowest states are too close to rank with confidence.", "The gap depends on the order: in r²SCAN+rVV10 and on the same k-points, another state, with a net moment of 7.0 μB per formula unit, has a gap that is 0.07 eV narrower.", "The ground state's band edges weren't searched for again with spin–orbit coupling, so its gap with that may be too wide."]}, "run_times": {"this_property": ["r²SCAN+rVV10 single point with electric field gradients (24 atoms, 60 k-points, spin-polarised): 81 s on 16 vCPUs (AMD EPYC)."]}}